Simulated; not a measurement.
{"formula": "Yb2S3", "space_group": "R-3c", "property": "magnetic moments under pressure", "method": {"name": "r²SCAN, from cells of slightly less and more volume with the shape and atoms relaxed, at 0 K", "program": "dft", "known_error": "In our tests of r²SCAN on three strongly magnetic metals, the net moment's fall with pressure was within 12% of the measured one in two of them, but three times too small in YFe₂, and in 29 crystals whose d ln m/d ln V was 1 or more, another meta-GGA found no magnetic order in half, and typically differed by a factor of two in the rest."}, "notes": ["The values leave out spin–orbit coupling.", "The remaining notes are on the crystal's structure and ground state.", "A real form can lie above another if it is made at high pressure or temperature. DFT can also misrank two forms, as r²SCAN puts rutile above anatase, and hcp Co above bcc.", "r²SCAN binds trivalent Yb too weakly, by about 0.6 eV for each Yb atom beyond its usual error, and divalent YbCl₂ by 0.4, in our tests against measurement. It also puts Yb's filled 4f levels too high, which narrows the gap of a compound of divalent Yb or closes it.", "r²SCAN can give a metal moments that are too large, or that the real one lacks, and can choose the wrong order."], "caution": "Some of these results are doubtful; see the notes after them.", "structure": {"cell": {"a": 6.807, "c": 18.219}, "sites": [["Yb", "12c", 0, 0, 0.151], ["S", "18e", 0.3028, 0, 0.25]], "relaxed_in": "r²SCAN", "starting_structure": "a measured one from the Crystallography Open Database"}, "values": {"log_moment_slope_with_log_volume": null, "hydrostatic_bulk_modulus_GPa": null}, "ground_state": {"method": "r²SCAN", "program": "dft", "energy_above_hull_meV_per_atom": 96, "magnetic_order": "antiferromagnetic"}, "notes_on_the_results": {"notes": ["Under pressure the cell has a strain that costs next to nothing, so no slope is given.", "Its elastic constants didn't settle whether the structure is mechanically stable, and these results are for it with its symmetry kept.", "The remaining notes are on the crystal's structure and ground state.", "Another structure of this formula, one from the Materials Project in space group Pnma, lies 18 meV per atom below the crystal.", "A distortion to a lower symmetry strains the crystal by up to 1.1% and shifts atoms by up to 0.05 Å, which is averaged out in the structure that is given.", "With an open 4f shell on Yb, the crystal may really have a gap: in our tests r²SCAN left none in NaYbS₂, to which HSE06 gave 2.2 eV.", "Spin–orbit coupling takes the ground state's density of states at the Fermi level from 0.38 to 0.47 per eV per atom."]}, "run_times": {"this_property": ["r²SCAN relaxation in a fixed cell, with its SCF unconverged, 7 runs (20 atoms, 210 k-points, spin-polarised): 20 to 24 min each on 16 vCPUs (AMD EPYC), summing to 2.6 h.", "r²SCAN relaxation in a fixed cell, 7 runs (20 atoms, 210 k-points, spin-polarised): from 77 min (5 steps) to 2.3 h (6 steps) on 32 vCPUs, summing to 12 h.", "Together these used 436 vCPU-hours."]}}